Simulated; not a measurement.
{"formula": "KBaPaO4", "space_group": "I4mm", "property": "spin–orbit splittings at the band edges", "method": {"name": "r²SCAN with spin–orbit coupling", "program": "dft", "known_error": "In our tests on 11 semiconductors with no atom heavier than tellurium, r²SCAN's split-off energies were typically 5% under the measured ones (in Carrier and Wei, arXiv:cond-mat/0403409), while its gaps are usually too narrow, and its spin splittings have had only one test against measurement (Sakano et al., arXiv:1205.3005)."}, "notes": ["The bands, and so the gap, were made self-consistent with spin–orbit coupling, with no atom moved.", "Coordinates of k are in the reciprocal axes of the conventional cell.", "The remaining notes are on the crystal's structure and ground state.", "Few compounds of Pa have been made, so a missing competing phase is likelier than usual.", "Where empty 5f levels set the gap, that in r²SCAN can be far narrower than a hybrid functional's, and we haven't tested it against measurement.", "With spin–orbit coupling a gap in r²SCAN is usually too narrow, so it needn't be nearer the real one than the gap without."], "values": {"r²SCAN_gap_without_the_coupling_eV": 3.7, "r²SCAN_gap_with_the_coupling_eV": 3.22, "valence_top_at": "near k = (0.06, 0.06, 1)", "conduction_bottom_at": "near k = (0.44, 0.43, 0.96)", "valence_split_off_energy_eV": 1.33, "valence_spin_splitting_meV": 71, "valence_spin_splitting_coefficient_α_eV_Å": 0.35, "conduction_spin_splitting_meV": 38, "conduction_spin_splitting_coefficient_α_eV_Å": 0.16}, "structure": {"cell": {"a": 4.423, "c": 13.404}, "sites": [["K", "2a", 0, 0, 0], ["Ba", "2a", 0, 0, 0.3013], ["Pa", "2a", 0, 0, 0.6463], ["O", "2a", 0, 0, 0.491], ["O", "2a", 0, 0, 0.8036], ["O", "4b", 0, 0.5, 0.1578]], "relaxed_in": "r²SCAN", "starting_structure": "a calculated one from the Alexandria database"}, "ground_state": {"method": "r²SCAN", "program": "dft", "energy_above_hull_meV_per_atom": 0, "magnetic_order": "none"}, "notes_on_the_results": {"notes": ["Without the coupling, the valence edge at the zone-boundary point k = (0, 0, 1) has three levels within 212 meV. With it, the second pair of levels there lies 99 meV lower than the first, and the third 1.39 eV lower. That fits one threefold level which the crystal field has split, with a split-off energy of 1.33 eV, though the levels' orbitals weren't examined.", "Without the coupling, the conduction edge isn't a threefold level that lies clear of the other bands, so it gets no split-off energy.", "Spins at the valence edge: the band's two branches lie 71 meV apart. The edge lies 0.112 Å⁻¹ from the zone-boundary point k = (0, 0, 1), where time reversal makes them meet, and 17 meV higher than the band there. Near that point they part by 2αk, with a linear coefficient α of 0.35 eV Å across [0 0 1] and next to nothing along it. The spins circle round the point at right angles to k, in Rashba's pattern. Their component along any one axis makes up at most 50% of their squared length, with each direction of k weighted by its splitting squared. Rashba's pattern makes up 100% of the spins' squared length, with the same weights.", "Spins at the conduction edge: the band's two branches lie 38 meV apart. The edge lies 0.128 Å⁻¹ from the zone-boundary point k = (0.5, 0.5, 0), where time reversal makes them meet, and 9.7 meV lower than the band there. Near that point they part by 2αk, with a linear coefficient α of 0.16 eV Å along [1 −1 0], 0.12 along [1 1 0], and next to nothing at right angles to both. The spins circle round the point at right angles to k, in Rashba's pattern. Their component along any one axis makes up at most 68% of their squared length, with each direction of k weighted by its splitting squared. The points that are equivalent to it, or nearly, have other axes, and over them all the share is 50%. Rashba's pattern makes up 97% of the spins' squared length, with the same weights."]}, "run_times": {"this_property": ["r²SCAN+SOC single point with band energies (7 atoms, 75 k-points, with a search for the band edges over many further k-points): 23 s on 16 vCPUs (Intel Xeon)."]}}